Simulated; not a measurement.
{"material": "Pm-3m ZrIr₃(110) on Pm-3n V₃Sb(110)", "family": "joints between two conductors", "design": {"substrate": "V3Sb", "film": "ZrIr3", "fit": 1}, "method": "One abrupt interface between two stoichiometric slabs in vacuum, at 0 K, with the film strained to the substrate. Indices are on the axes of each space group's standard setting. Each crystal was relaxed beforehand in r²SCAN+rVV10 in VASP. The learned potential PET-MAD ranked its faces and endings, and with D3 chose the arrangement, and but for magnetic metals and some other magnets set the film's thinning and inner displacements and each slab's far face, which DFT holds as they are. r²SCAN+rVV10 in our DFT code (PAW, 480 eV, dipole correction) relaxed up to 6 Å on each side of the interface, and the same atoms of each slab alone, for up to three pairs of endings. The values are those of the pair with the highest work of separation less the cost of its two cuts, which is the potential's less what the bare slabs gain in DFT.", "check_against_measurements": {"summary": "The works were compared with published values for 30 pairs. The 6 pairs of solid elements, whose values rest on estimated surface energies, were 0.27 J/m² off (root mean square), but the 24 of a metal on a carbide, nitride or boride, mostly measured as liquid drops and then raised by 28% (the median by which the solid metals' calculated surface energies exceed their liquids' measured surface tensions), were 1.3 J/m² too high on average, and their differences hardly beat predicting none (1.15 against 1.26 J/m²). The work functions of 41 faces, nearly all of elements, were 0.31 eV off, and 0.11 eV too low on average. Works between other compounds, and the distance, are unchecked. About a fifth of the library was added after this comparison: most of its magnets, ordered alloys and semimetals, every crystal of over 24 atoms, and those with Pr, Nd or a noble gas.", "properties": {"work of separation": {"bar": "missed, with an error in a change of 1.18 J/m², against a bar of 0.45 and 1.44 for predicting no change", "least_change_taken_as_resolved": "1.45 J/m²"}, "contact potential": {"bar": "missed, with an error in a change of 0.41 eV, against a bar of 0.30 and 0.82 for predicting no change", "least_change_taken_as_resolved": "0.45 eV"}}}, "warnings": ["Nothing tests how far the two crystals would react in time, or whether this interface could be grown. Other faces, endings or oxygen contents can give very different values."], "substrate": {"formula": "V3Sb", "space_group": "Pm-3n", "lattice_lengths_A": [4.899, 4.899, 4.899], "face": "(110)", "cells_in_the_ending": 1, "outer_planes_before_relaxing": "V₂, V₂ at 0.9 Å, V₂ at 1.7 Å, Sb₂ at 2.6 Å", "on_the_relaxed_bare_face": "each element's outermost atom lies at a depth of 0.0 Å for V and 2.5 Å for Sb", "bare_work_function_eV": 3.87}, "film": {"formula": "ZrIr3", "space_group": "Pm-3m", "lattice_lengths_A": [3.943, 3.943, 3.943], "face": "(110)", "cells_in_the_ending": 1, "outer_planes_before_relaxing": "Ir₂, ZrIr at 1.4 Å, Ir₂ at 2.8 Å", "on_the_relaxed_bare_face": "each element's outermost atom lies at a depth of 0.0 Å for Ir and 1.2 Å for Zr", "note": "The lattice lengths are the unstrained crystal's, and the bare levels the strained film's.", "bare_work_function_eV": 4.74}, "fit": "3 cells of ZrIr₃(110) on 2 of V₃Sb(110), with [1-11] along [1-10], in 67.9 Å² and 124 atoms; the film is strained by +1.4% and +1.4% in the plane and −0.5% along its normal", "values": {"work_of_separation_J_per_m2": 7.16, "shortest_distance_across_A": 2.3, "contact_potential_eV": 0.87}, "standard_errors": {}, "definitions": {"work_of_separation_J_per_m2": "The energy to part the interface into two relaxed slabs, with the film still strained.", "shortest_distance_across_A": "The shortest distance between an atom of the substrate and one of the film.", "contact_potential_eV": "The film's work function less the substrate's, on the bare faces that join."}, "search": ["the learned potential PET-MAD, with D3's dispersion, relaxed 48 placings of 6 pairs of endings, and has a work of separation of 7.52 J/m² for this one", "V₃Sb ends, before relaxing and in one cell of its face, in V₂, V₂ at 0.9 Å, V₂ at 1.7 Å, Sb₂ at 2.6 Å", "ZrIr₃ ends, before relaxing and in one cell of its face, in Ir₂, ZrIr at 1.4 Å, Ir₂ at 2.8 Å"], "other_endings": ["in the same DFT with ZrIr₃ ending in ZrIr, Ir₂ at 1.4 Å, ZrIr at 2.8 Å, which ranks 1.80 J/m² behind: contact potential +0.07 eV and work of separation 5.37 J/m², with a bare work function of 3.95 eV for ZrIr₃ and Ir–V nearest across (its joined cell's furthest atom, of V, moved 0.59 Å)"], "bonding": "shortest distance across 2.30 Å (Ir–V, the film's atom first); contacts within 1.17 times their covalent radii and 0.7 Å of both atoms' shortest: Ir–V 45.7 per nm² at 2.30–3.17 Å, Zr–V 4.4 per nm² at 2.77–3.29 Å", "structure": {"cell_A": [[0.0, 6.928, 0.0], [-9.797, 0.0, 0.0], [0.0, 0.0, 40.32]], "symbols": "Sb Sb V V V V V V Sb Sb V V V V V V Sb Sb V V V V V V Sb Sb V V V V V V Sb Sb V V V V V V Sb Sb V V V V V V Sb Sb V V V V V V Sb Sb V V V V V V Zr Ir Ir Ir Zr Ir Ir Ir Zr Ir Ir Ir Zr Ir Ir Ir Zr Ir Ir Ir Zr Ir Ir Ir Zr Ir Ir Ir Zr Ir Ir Ir Zr Ir Ir Ir Zr Ir Ir Ir Zr Ir Ir Ir Zr Ir Ir Ir Zr Ir Ir Ir Zr Ir Ir Ir Zr Ir Ir Ir", "substrate_atoms": 64, "positions_from_the_learned_potential_A": [[-4.9, 0.01, 6.94], [-2.45, 3.45, 6.95], [-2.45, 6.1, 7.86], [-4.9, 4.29, 7.86], [-3.68, 1.73, 8.74], [-1.22, 1.73, 8.74], [-2.45, 4.38, 9.52], [-4.9, 6.01, 9.52], [-4.9, 3.47, 10.44], [-2.45, 6.93, 10.44], [-2.45, 2.59, 11.27], [-4.9, 0.88, 11.27], [-3.67, 5.2, 12.14], [-1.22, 5.2, 12.14], [-2.45, 0.87, 13.01], [-4.9, 2.6, 13.01], [-4.9, 0.0, 13.87], [-2.45, 3.46, 13.87], [-2.45, 6.06, 14.71], [-4.9, 4.34, 14.7], [-3.68, 1.73, 15.57], [-1.22, 1.73, 15.59], [-2.42, 4.31, 16.46], [-4.93, 6.07, 16.46], [-4.85, 3.48, 17.25], [-2.5, 0.0, 17.27], [-2.42, 2.57, 18.26], [-4.91, 0.94, 18.2], [-3.71, 5.29, 19.41], [-1.33, 5.11, 18.82], [-1.95, 0.65, 19.79], [-4.97, 2.78, 19.8], [-9.8, 0.01, 6.94], [-7.35, 3.45, 6.95], [-7.35, 6.1, 7.86], [-0.0, 4.29, 7.86], [-8.57, 1.73, 8.74], [-6.12, 1.73, 8.74], [-7.35, 4.38, 9.52], [-0.0, 6.01, 9.52], [-0.0, 3.47, 10.44], [-7.35, 6.93, 10.44], [-7.35, 2.59, 11.27], [-9.8, 0.88, 11.27], [-8.57, 5.2, 12.14], [-6.12, 5.2, 12.14], [-7.35, 0.87, 13.01], [0.0, 2.6, 13.01], [0.0, 0.0, 13.87], [-7.35, 3.46, 13.87], [-7.35, 6.06, 14.72], [-0.0, 4.34, 14.71], [-8.57, 1.72, 15.57], [-6.12, 1.73, 15.59], [-7.34, 4.32, 16.47], [-0.01, 6.07, 16.46], [-9.75, 3.45, 17.27], [-7.37, 0.01, 17.29], [-7.33, 2.57, 18.26], [-0.01, 0.92, 18.22], [-8.69, 5.35, 19.13], [-6.29, 5.04, 18.88], [-6.86, 0.6, 19.91], [-0.13, 2.91, 19.92], [-1.72, 0.82, 33.38], [-3.36, 5.44, 33.3], [-2.54, 3.12, 32.14], [-4.17, 0.83, 32.14], [-3.36, 5.44, 30.67], [-1.72, 0.82, 30.73], [-4.17, 0.83, 29.32], [-2.54, 3.12, 29.32], [-1.72, 0.82, 27.93], [-3.36, 5.44, 27.93], [-2.54, 3.13, 26.54], [-4.17, 0.82, 26.55], [-3.36, 5.45, 25.14], [-1.73, 0.83, 25.17], [-4.2, 0.81, 23.75], [-2.52, 3.16, 23.76], [-1.73, 0.85, 22.55], [-3.31, 5.43, 22.28], [-2.52, 3.24, 20.79], [-4.22, 0.75, 20.89], [-4.99, 3.13, 33.38], [-6.62, 0.82, 33.3], [-5.81, 5.43, 32.14], [-7.43, 3.13, 32.14], [-6.62, 0.82, 30.67], [-4.99, 3.13, 30.73], [-7.43, 3.14, 29.32], [-5.81, 5.43, 29.32], [-4.99, 3.13, 27.93], [-6.62, 0.82, 27.93], [-5.81, 5.44, 26.54], [-7.44, 3.13, 26.55], [-6.63, 0.83, 25.19], [-4.99, 3.13, 25.17], [-7.46, 3.12, 23.76], [-5.82, 5.45, 23.8], [-4.98, 3.16, 22.54], [-6.65, 0.85, 22.38], [-5.71, 5.5, 21.07], [-7.43, 3.08, 20.79], [-8.25, 5.44, 33.38], [-0.09, 3.13, 33.3], [-9.07, 0.82, 32.14], [-0.9, 5.44, 32.14], [-0.09, 3.13, 30.67], [-8.25, 5.44, 30.73], [-0.9, 5.45, 29.32], [-9.07, 0.81, 29.32], [-8.25, 5.44, 27.93], [-0.09, 3.13, 27.93], [-9.07, 0.82, 26.54], [-0.91, 5.44, 26.55], [-0.08, 3.13, 25.2], [-8.25, 5.44, 25.15], [-0.89, 5.42, 23.8], [-9.05, 0.81, 23.77], [-8.23, 5.42, 22.38], [-0.07, 3.12, 22.39], [-9.12, 0.81, 20.9], [-0.88, 5.42, 21.06]], "relaxed_positions_A": [[-4.9, 0.01, 6.94], [-2.45, 3.45, 6.95], [-2.45, 6.1, 7.86], [-4.9, 4.29, 7.86], [-3.68, 1.73, 8.74], [-1.22, 1.73, 8.74], [-2.45, 4.38, 9.52], [-4.9, 6.01, 9.52], [-4.9, 3.47, 10.44], [-2.45, 6.93, 10.44], [-2.45, 2.59, 11.27], [-4.9, 0.88, 11.27], [-3.67, 5.2, 12.14], [-1.22, 5.2, 12.14], [-2.45, 0.87, 13.01], [-4.9, 2.6, 13.01], [-4.9, 0.0, 13.87], [-2.45, 3.46, 13.87], [-2.44, 6.05, 14.75], [-4.9, 4.35, 14.75], [-3.67, 1.73, 15.59], [-1.2, 1.75, 15.61], [-2.36, 4.31, 16.44], [-4.94, 6.08, 16.46], [-4.8, 3.49, 17.3], [-2.5, 0.02, 17.29], [-2.35, 2.6, 18.29], [-4.91, 0.91, 18.28], [-3.62, 5.27, 19.65], [-1.21, 5.22, 18.83], [-2.09, 0.72, 19.86], [-4.91, 2.78, 19.87], [-9.8, 0.01, 6.94], [-7.35, 3.45, 6.95], [-7.35, 6.1, 7.86], [-0.0, 4.29, 7.86], [-8.57, 1.73, 8.74], [-6.12, 1.73, 8.74], [-7.35, 4.38, 9.52], [-0.0, 6.01, 9.52], [-0.0, 3.47, 10.44], [-7.35, 6.93, 10.44], [-7.35, 2.59, 11.27], [-9.8, 0.88, 11.27], [-8.57, 5.2, 12.14], [-6.12, 5.2, 12.14], [-7.35, 0.87, 13.01], [0.0, 2.6, 13.01], [0.0, 0.0, 13.87], [-7.35, 3.46, 13.87], [-7.34, 6.06, 14.77], [-0.01, 4.34, 14.76], [-8.56, 1.72, 15.59], [-6.1, 1.74, 15.62], [-7.3, 4.35, 16.47], [0.01, 6.07, 16.46], [-9.69, 3.44, 17.33], [-7.37, 0.05, 17.34], [-7.24, 2.6, 18.36], [-0.03, 0.9, 18.32], [-8.68, 5.35, 19.18], [-6.28, 5.05, 18.91], [-6.89, 0.54, 19.99], [-0.16, 2.97, 20.0], [-1.82, 0.72, 33.46], [-3.46, 5.33, 33.39], [-2.64, 3.02, 32.23], [-4.27, 0.72, 32.23], [-3.46, 5.34, 30.76], [-1.82, 0.72, 30.82], [-4.27, 0.72, 29.41], [-2.64, 3.02, 29.41], [-1.82, 0.72, 28.02], [-3.46, 5.34, 28.02], [-2.64, 3.03, 26.63], [-4.27, 0.72, 26.63], [-3.46, 5.34, 25.25], [-1.83, 0.72, 25.26], [-4.28, 0.71, 23.85], [-2.63, 3.04, 23.84], [-1.81, 0.72, 22.63], [-3.44, 5.33, 22.37], [-2.62, 3.09, 20.93], [-4.35, 0.65, 21.0], [-5.09, 3.03, 33.46], [-6.72, 0.71, 33.39], [-5.91, 5.33, 32.23], [-7.53, 3.03, 32.23], [-6.72, 0.72, 30.76], [-5.09, 3.03, 30.82], [-7.53, 3.03, 29.41], [-5.91, 5.33, 29.41], [-5.09, 3.03, 28.02], [-6.72, 0.72, 28.02], [-5.91, 5.34, 26.63], [-7.54, 3.03, 26.63], [-6.72, 0.72, 25.28], [-5.08, 3.02, 25.26], [-7.56, 3.03, 23.87], [-5.93, 5.33, 23.89], [-5.11, 3.04, 22.63], [-6.77, 0.75, 22.45], [-5.8, 5.42, 21.15], [-7.51, 2.95, 20.88], [-8.35, 5.34, 33.46], [-0.19, 3.02, 33.39], [-9.17, 0.71, 32.23], [-1.0, 5.34, 32.23], [-0.19, 3.03, 30.76], [-8.35, 5.34, 30.82], [-1.0, 5.34, 29.41], [-9.18, 0.71, 29.41], [-8.36, 5.34, 28.02], [-0.19, 3.03, 28.02], [-9.17, 0.72, 26.63], [-1.01, 5.34, 26.63], [-0.19, 3.03, 25.29], [-8.35, 5.34, 25.23], [-0.99, 5.34, 23.88], [-9.16, 0.71, 23.86], [-8.36, 5.32, 22.45], [-0.16, 3.01, 22.46], [-9.22, 0.75, 20.95], [-1.06, 5.27, 21.13]], "largest_force_eV_per_A": 0.06}, "run_times": ["structure search with the learned potential PET-MAD and D3 (124 atoms): 298 s on 16 vCPUs (AMD EPYC).", "r²SCAN+rVV10 relaxation of a slab in our DFT code, 5 runs (60 to 124 atoms): 78 to 929 s each on 16 vCPUs (AMD EPYC, Intel Xeon).", "r²SCAN+rVV10 single point of a slab in our DFT code, 2 runs (124 atoms): 209 to 312 s each on 60 vCPUs (Intel Xeon).", "r²SCAN+rVV10 single point of a slab in our DFT code, 3 runs (60 to 64 atoms): 90 to 133 s each on 16 vCPUs (AMD EPYC)."]}